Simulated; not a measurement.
{"formula": "CeRu4P12", "space_group": "Im-3", "property": "the band gap in LAK, TASK, mTASK or HLE17, semilocal stand-ins for a hybrid", "method": {"name": "a meta-GGA made for gaps, starting from the crystal as relaxed in r²SCAN", "program": "VASP 6.6.1", "settings": {"functional": "LAK"}, "run_in": "LAK", "in_general": "Each meta-GGA is self-consistent on the ground state's structure and magnetic order, without spin–orbit coupling. Against measured gaps, our mean signed errors for s–p semiconductors and for insulators over 4.5 eV were: TASK +0.1 and −0.5 eV, mTASK +0.4 and +0.5, LAK −0.2 and −2.4, HLE17 −0.3 and −1.7, and r²SCAN −0.6 and −2.5. All were low for oxides with empty d shells, and TASK averaged −0.7 in oxides and fluorides. VASP gives the levels, and our own scripts find the band edges. Any check in GPAW calls Libxc through a wrapper of our own for LAK and HLE17, and makes some of its PAW files afresh.", "caveats": ["In an insulator, potentials of this kind put the f levels of Ce too near the Fermi level. So a real gap that involves them usually comes out too small, and is often missing where the shell holds electrons."]}, "notes": ["In an insulator, potentials of this kind put the f levels of Ce too near the Fermi level. So a real gap that involves them usually comes out too small, and is often missing where the shell holds electrons."], "structure": {"cell": {"a": 8.065}, "sites": [["Ce", "2a", 0, 0, 0], ["Ru", "8c", 0.25, 0.25, 0.25], ["P", "24g", 0, 0.1436, 0.3567]], "relaxed_in": "r²SCAN", "starting_structure": "a calculated one from the Materials Project"}, "values": {"band_gap_in_LAK_in_eV": 0.41, "excess_of_the_least_direct_gap_over_the_band_gap_in_LAK_in_eV": 0.07}, "notes_on_the_results": {"notes": ["Band gap in LAK, by VASP, on the structure and in the magnetic order that r²SCAN gave: 0.41 eV, indirect. The least direct gap is 0.48 eV. That is in the zone of the magnetic cell, which is twice as large as the crystal's primitive cell and folds its bands.", "Band gap in r²SCAN itself, by our DFT code in the ground state: 0.41 eV, indirect.", "Moments within atomic spheres in LAK: Ce 0.78 μB (r²SCAN has 0.69)."]}, "run_times": {"this_calculation": ["VASP, LAK ground state and band-edge search, including its r²SCAN start (34 atoms, 54 k-points, spin-polarised): 44 min on 16 vCPUs (Intel Xeon)."]}}